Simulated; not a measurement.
{"formula": "TlHCO2", "space_group": "Pnna", "property": "point defect", "of": {"defect": "K on Tl's site"}, "method": {"name": "r²SCAN supercell at one k-point, searched from several starting structures in PBEsol, corrected for its size, and set against HSE06's band edges", "program": "VASP 6.6.1, with our DFT code for the band edges and the permittivity, and pydefect 0.10.1 for the correction"}, "notes": ["Charges from +2 to −2 were calculated, in a supercell of 80 atoms whose images lie 11.6 Å apart. There, at one mean-value k-point, away from Γ, VASP relaxed 17 defect structures with PBEsol, and then, with r²SCAN, the best at each charge that the defect held. A relaxation stops, often at its first step in the second functional, once it is predicted to gain under 4 meV more in the first or 8 meV in the second, and that gain is counted. One that runs out of steps may have up to 50 meV left. The size correction (after Kumagai and Oba) uses a static permittivity of 7 to 23 by axis.", "The remaining notes are on the crystal's structure and ground state.", "The gap in r²SCAN is typically 20 to 30% too narrow, by our tests.", "With spin–orbit coupling a gap in r²SCAN is usually too narrow, so it needn't be nearer the real one than the gap without."], "caution": "Some of these results are doubtful; see the notes after them.", "values": {"host_band_gap_eV": 4.41, "stable_charges": [0], "further_charges_may_be_stable": true, "transition_levels": [], "formation_energy_with_fermi_level_at_valence_band_top_eV": {"0": 0.37}, "formation_energy_with_fermi_level_in_mid_gap_eV": 0.37, "growth_for_these_energies": {"chemical_potentials_from_elements_at_0_K_eV": {"K": -2.7, "Tl": -0.38}, "in_equilibrium_with": ["the phases into which the crystal would decompose, in its place", "elemental C", "solid H₂O from the Materials Project", "solid Tl₂CO₃ from the Materials Project", "solid KHCO₃ from the Materials Project", "solid TlHCO₃ (structure by analogy)"]}}, "structure": {"cell": {"a": 6.759, "b": 7.926, "c": 5.814}, "sites": [["Tl", "4c", 0.25, 0, 0.2364], ["H", "4d", 0.6659, 0.25, 0.25], ["C", "4d", 0.8296, 0.25, 0.25], ["O", "8e", 0.0842, 0.6702, 0.592]], "relaxed_in": "r²SCAN", "starting_structure": "a calculated one from the Materials Project"}, "ground_state": {"method": "r²SCAN", "program": "our DFT code", "energy_above_hull_meV_per_atom": 106, "magnetic_order": "none"}, "notes_on_the_results": {"notes": ["Aligned by the mean electrostatic potential, HSE06's valence-band top lies 0.42 eV below r²SCAN's, and its conduction-band bottom 0.26 eV above r²SCAN's, whose gap is 3.72 eV with the supercell's settings. These values leave out spin–orbit coupling, which narrows the ground state's gap by 0.26 eV. Unless it is said below, a deep level stays put while those edges move, so its depth changes by that edge's shift.", "At a charge of 0, it has 6 O at 2.73 to 3.09 Å, where Tl had 4 O at 2.59 to 2.76 Å. At a charge of −2, it has 6 O at 2.69 to 2.95 Å, where Tl had 4 O at 2.59 to 2.76 Å, and one Tl atom has moved 1.5 Å off its site. At a charge of +1 the defect has the localised hole. 47% of its orbital is on one Tl, with 36% in all on four O nearby. The Tl's 4 bonds to O, of 2.60 to 2.79 Å, shorten by between 0.12 and 0.31 Å. The Tl moves 0.33 Å relative to those neighbours. Farther out, one O at 3.34 Å moves most, by 0.84 Å inwards.", "By these energies the crystal can't form from H₂ and O₂ at 1000 K and 1 bar (−0.71 eV for H and −1.10 eV for O), so, of the growths that its competing phases allow, the one that needs the least of those gases is taken, whether or not it is the best. These energies put the crystal 106 meV per atom above its competing phases of other formulas, so it is taken as level with them, which narrows the chemical potentials' range or fixes them.", "The following capture's numbers are only for information, and aren't settled, since the energy of one of its two charges isn't. At a charge of +1 the defect can capture an electron from the conduction-band bottom, which frees 3.76 eV. The atoms then move, by 7.6 amu^½ Å in mass-weighted distance, and give 1.49 eV to phonons, so the emission peaks at 2.26 eV. Of that relaxation, 0.34 eV is the correction for the cell's size, mostly for the ions' polarisation beyond it. The motion and its forces are only those within the cell. By the forces that set off that motion, the phonons' mean energy is 54 meV, and so the Huang–Rhys factor is 28. That makes the band 0.67 eV wide at half its height in the cold, and 0.76 eV at 300 K. The two states' parabolas cross 0.86 eV up, which is the classical barrier to capture without light. Any error in HSE06's gap passes into these energies.", "At a charge of −2 at least one starting structure didn't settle, or rearranged the whole cell, and is left out.", "At a charge of −2, but for the move of the conduction-band bottom to HSE06's, electrons are bound hardly more deeply than in the perfect crystal, if at all, and may lie on the host. So that charge isn't counted. A hole traps itself beside it by 0.65 eV, and in the perfect crystal by 0.57 eV, so the defect hardly binds it, and the energy and levels at a charge of +1 aren't counted. Whether a charge more negative than 0 is stable isn't known, since that turns on an energy that this method can't give.", "These numbers aren't settled, and are only for information. With the Fermi level at the valence-band top, the formation energy came out at −0.28 eV at a charge of +1, 4.61 eV at −1 and 8.81 eV at −2. A localised carrier's energy is from an orbital of the distorted cell without it, and moves with its band edge from r²SCAN to HSE06. Counted from the valence-band top, the runs put the level (+1/0) at 0.65 eV and the level (0/−2) at 4.22 eV.", "No growth is in equilibrium with so unstable a crystal. Its own atoms' chemical potentials are on average 0.11 eV higher than those that are used, and one element's may be many times that, which would shift the formation energies, but not the levels.", "An electron that might trap itself beside it wasn't sought. This K has its usual valence at a charge of 0, so at −2 the last electrons may be trapped on the host's atoms beside it. Only the nearest neighbours are listed, so longer bonds may be left out. In such a compound of Tl, HSE06's gap may be too wide as well as too narrow, and the levels' depths err with it. The edges' error also passes into the formation energies of charged states, and of those with a shallow or localised carrier.", "The remaining notes are on the crystal's structure and ground state.", "The crystal's relaxation began in space group Pna2_1 with 20 atoms in the primitive cell, and ended within 0.03 Å of the higher symmetry of space group Pnna."], "on_the_method": {"known_error": "This sort of defect wasn't checked systematically, but donors' levels deeper than 0.1 eV were 0.4 eV from measured ones on average, and anion vacancies' 0.6 eV; formation energies were 0.5 eV off for Schottky and Frenkel pairs, nearly all in halides, and a like calculation of neutral oxygen vacancies was 0.8 eV off."}}, "run_times": {"this_property": ["Our DFT code, r²SCAN single point, 2 runs (20 atoms): 9 s (36 k-points) and 17 s (120 k-points) on 4 vCPUs (AMD EPYC).", "Our DFT code, HSE06 single point (20 atoms, 24 k-points): 33 s on 16 vCPUs (AMD EPYC).", "Our DFT code, r²SCAN single point with band energies (20 atoms, 64 k-points, bands at 4 k-points): 13 s on 4 vCPUs (AMD EPYC).", "Our DFT code, r²SCAN DFPT Γ-point phonons, permittivity and Born charges with their ground state (20 atoms, 36 k-points, further k-points of its own for the field's response): 43 s on 16 vCPUs (AMD EPYC).", "pydefect, finite-size charge corrections, 21 runs: 2 to 7 s each on 4 vCPUs, summing to 68 s.", "Its runs, timed or not, include those on the perfect crystal, and any on an element, but not those behind its hull of competing phases."]}}